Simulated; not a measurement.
{"formula": "SbI3Cl8", "space_group": "P-1", "property": "refractive index and optical absorption", "method": {"name": "r²SCAN+rVV10 by independent particles, moved to HSE06's gap, without excitons, local fields, phonons or spin–orbit coupling", "program": "dft", "known_error": "In our tests on 54 crystals with direct gaps over 1.2 eV, it missed the refractive index measured below the gap by 3% on average, while Abbe numbers were about a quarter too high, and absorption near the edge was often only half the measured."}, "notes": ["Local fields would lower the index and the absorption most for light polarised perpendicular to its chains. If p, d or f levels of Sb and I form a band edge, spin–orbit coupling mixes them, which can brighten a weak or forbidden transition, though not one that parity forbids, and can shrink the spread between polarisations.", "The onsets share the error of HSE06's gap. In our tests on 31 oxides and halides of Zn, Cd, Ga, In, Ge, Sn or Sb, HSE06's gap was nearly always narrower than the measured one, by 0.55 eV on average.", "Coordinates of k are in the reciprocal axes of the conventional cell.", "The remaining notes are on the crystal's structure and ground state.", "The gap of a halide in r²SCAN+rVV10 is typically 25 to 35% too narrow, by our tests."], "caution": "Some of these results are doubtful; see the notes after them.", "structure": {"cell": {"a": 7.024, "b": 7.021, "c": 7.689, "alpha": 88.47, "beta": 82.91, "gamma": 82.08}, "sites": [["Sb", "1a", 0, 0, 0], ["I", "1g", 0, 0.5, 0.5], ["I", "2i", 0.3428, 0.2669, 0.3263], ["Cl", "2i", 0.114, 0.9662, 0.6997], ["Cl", "2i", 0.1711, 0.2819, 0.0099], ["Cl", "2i", 0.2789, 0.7927, 0.0698], ["Cl", "2i", 0.5011, 0.2548, 0.5814]], "relaxed_in": "r²SCAN+rVV10", "starting_structure": "a measured one from the Crystallography Open Database"}, "values": {"refractive_index_at_long_wavelengths": 2.14, "electronic_permittivity": 4.63, "refractive_index_at_589_nm": 2.34, "refractive_index_at_589_nm_by_polarisation": {"at 30° from b": 1.87, "at 22° from c": 2.49, "at 40° from a": 2.65}, "birefringence_at_long_wavelengths": 0.569, "birefringence_at_589_nm": 0.783, "abbe_number": null, "onset_of_direct_absorption_at_1_per_μm_eV": 2.24, "onset_above_band_gap_eV": 0.07, "onset_of_direct_absorption_at_10_per_μm_eV": 3.37, "direct_absorption_at_589_nm_per_μm": 0, "efficiency_of_an_ideal_solar_cell_0.5_μm_thick_by_direct_absorption_percent": 16.1}, "ground_state": {"method": "r²SCAN+rVV10", "program": "dft", "energy_above_hull_meV_per_atom": 0, "magnetic_order": "none"}, "notes_on_the_results": {"notes": ["Every transition is moved up by 0.79 eV, which makes the least direct gap 2.21 eV, as in HSE06. The band gap in HSE06 is 2.17 eV, and without phonons nothing is absorbed between the two.", "The transition across r²SCAN+rVV10's least direct gap, at a point near k = (0.17, −0.08, 0.12), is weak: its Kane energy 2|p|²/m is 0.09 eV, as a mean over polarisations. The first transition at that point whose mean Kane energy is 1 eV or more lies 1.36 eV higher.", "Some polarisation reaches 1 per μm at 2.21 eV, and at 2.94 eV all of them do, a spread of 0.72 eV. The first polarisation lies at 23° from c and the last at 47° from b, 74° apart.", "Up to 9 eV, the mean ε₂, smoothed by 0.1 eV, has 6 peaks, of which the lowest in energy and the most prominent are 0.51 at 2.4 eV, 8.3 at 3.6 eV, 3.9 at 5.4 eV and 4.2 at 8.9 eV.", "The mean index rises by 0.1139 from 656 to 486 nm, for an Abbe number of 11.8, which doesn't count, since the crystal absorbs at or near those wavelengths.", "The mean indices, the absorption, its onsets and the efficiency are from n and k averaged over the three principal polarisations, whose permittivities are the eigenvalues of the complex tensor. The electronic permittivity is the mean of those eigenvalues in the static limit, and so needn't be the mean index squared.", "Sunlight (AM1.5G) offers 11.1 mA/cm² above the band gap of 2.17 eV, of which a film 500 nm thick on a mirror, with no reflection at its front, absorbs 9.3. With only the radiative loss of a perfect absorber with that gap, a film's efficiency would be 16.1%.", "Spin–orbit coupling, which is left out, narrows the least direct gap by 0.06 eV, and may move the onsets by as much."]}, "run_times": {"this_property": ["HSE06 single point with band energies (12 atoms, 48 k-points, bands at 6 k-points): 24 s on 32 vCPUs (AMD EPYC).", "r²SCAN+rVV10 single point with independent-particle optics (12 atoms, 48 k-points, 127 bands, k·p interpolation between the k-points): 24 s on 16 vCPUs (AMD EPYC).", "r²SCAN+rVV10 single point with independent-particle optics (12 atoms, 48 k-points, 1 k-point for the optics, 20 empty bands): 14 s on 16 vCPUs (AMD EPYC).", "Together these used 23 vCPU-minutes."]}}